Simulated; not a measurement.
{"formula": "AgScP2S6", "space_group": "P-31c", "property": "doping limits", "method": {"name": "r²SCAN+rVV10 supercells of the charged native defects, at one k-point, corrected for their size, and set against HSE06's band edges", "program": "VASP 6.6.1, with our DFT code for the band edges and the permittivity, and pydefect 0.10.1 for the correction", "known_error": "Where two crystals' limits differed by 0.75 eV or more, the one with the lower value had reached the higher measured carrier density in 26 of 26 p-type pairs, mostly against three oxides, and 36 of 47 n-type ones, and in wide gaps the limits can be too hopeful by 0.7 eV or more."}, "notes": ["A limit is the Fermi level at which the first of these native defects costs nothing, and says nothing of whether a dopant dissolves or is shallow.", "The remaining notes are on the crystal's structure and ground state.", "r²SCAN+rVV10 puts Cu's and Ag's filled d levels too high, so such a compound's gap is typically 0.6 to 1.1 eV too narrow, and can close."], "caution": "Some of these results are doubtful; see the notes after them.", "values": {"host_band_gap_eV": 2.96, "p_type_limit_above_valence_band_eV": 0.26, "n_type_limit_below_conduction_band_eV": 1.09, "growth_for_these_limits": "the best for each doping"}, "structure": {"cell": {"a": 6.163, "c": 12.914}, "sites": [["Ag", "2c", "1/3", "2/3", 0.25], ["Sc", "2a", 0, 0, 0.25], ["P", "4f", "1/3", "2/3", 0.6644], ["S", "12i", 0.0303, 0.3383, 0.6209]], "relaxed_in": "r²SCAN+rVV10", "starting_structure": "a measured one from the Crystallography Open Database"}, "ground_state": {"method": "r²SCAN+rVV10", "program": "our DFT code", "energy_above_hull_meV_per_atom": 0, "magnetic_order": "none"}, "notes_on_the_results": {"notes": ["The limits are from vacancies of Ag, Sc, P and S; the vacancy of a whole P₂S₆ group; interstitial Ag, Sc, P and S; the antisites Sc on Ag, Sc on P, Sc on S, Ag on Sc, Ag on P, Ag on S, P on Sc, P on Ag, P on S, S on Sc, S on Ag and S on P. Net charges are in brackets, with any spin. The elements' usual charges are no guide here, so each is taken with its electrons paired at growing charges of both signs, up to one that is too great for it, and beyond 4 only as far as its ions' full charges lead. One that involves only Sc keeps its usual charge, though. Unpaired electrons are tried where one of those states has a level for them. A listed state needn't be the defect's stable one anywhere in the gap, and at a high charge may include carriers that the host traps beside it. A defect that rebuilds its bonds in a way that wasn't calculated may cost less, which would make a limit too hopeful. No group was calculated as an interstitial. The supercell has 60 atoms, and its images lie 10.7 Å apart. There, at one mean-value k-point, away from Γ, VASP relaxed 264 defect structures with PBEsol, and then, with r²SCAN+rVV10, each defect's best at each charge that it held. A relaxation stops, often at its first step in the second functional, once it is predicted to gain under 4 meV more in the first or 8 meV in the second, and that gain is counted. One that runs out of steps may have up to 50 meV left. The size correction (after Kumagai and Oba) uses a static permittivity of 5.4 to 12.4 by axis.", "Aligned by the mean electrostatic potential, HSE06's valence-band top lies 0.46 eV below r²SCAN+rVV10's, and its conduction-band bottom 0.35 eV above r²SCAN+rVV10's, whose gap is 2.16 eV with the supercell's settings. The chemical potentials are bounded by the crystal's competing phases, calculated in our DFT code with r²SCAN+rVV10 at 0 K. Any lower form of its own formula is ignored.", "p-type limit: 0.26 eV, counted from the valence-band top into the gap. With the Fermi level there, interstitial Sc (3+) and interstitial Ag (+) cost nothing. This is in the growth that favours p-type doping most, with chemical potentials, counted from the elements at 0 K, of −0.58 eV for Ag, −5.81 eV for Sc, −0.61 eV for P and −0.05 eV for S, in equilibrium with solid P₂S₇ from the Materials Project and solid P₄S₁₀ from the Materials Project.", "In that growth, with the Fermi level at the valence-band top, the formation energies, in the order in which the donors would pin it, are −0.77 eV for interstitial Sc (3+), −0.26 eV for interstitial Ag (+), −0.27 eV for Sc on Ag (2+), −0.16 eV for interstitial Ag (2+, spin 1/2), 0.06 eV for interstitial Ag (3+, spin 1), 0.22 eV for interstitial P (3+), 0.73 eV for interstitial S (4+), 0.61 eV for P on Ag (2+), 0.91 eV for interstitial Sc (2+, spin 1/2), 0.96 eV for Ag on Sc (2+), 1.09 eV for interstitial P (2+, spin 1/2), 0.57 eV for P on Sc (+, spin 1/2), 1.71 eV for Sc on S (3+), 1.19 eV for P on Sc (2+), 1.24 eV for interstitial S (2+), 0.69 eV for Sc on Ag (+, spin 1/2), 0.82 eV for Ag on S (+), 2.60 eV for Sc on P (3+, spin 1/2), 0.87 eV for Ag on Sc (+, spin 1/2), 3.54 eV for Sc on P (4+), 0.94 eV for S on Ag (+), 1.09 eV for the P vacancy (+), 1.13 eV for S on P (+), 1.17 eV for interstitial S (+, spin 1/2), 2.35 eV for Sc on P (2+, spin 1), 1.30 eV for S on Sc (+), 2.83 eV for Ag on P (2+, spin 1), 1.51 eV for P on Ag (+, spin 1/2), 3.11 eV for Sc on S (2+, spin 1/2), 7.55 eV for the P₂S₆ vacancy (4+), 1.94 eV for interstitial P (+), 2.07 eV for P on S (+), 2.09 eV for Ag on P (+, spin 1/2), 7.98 eV for the P₂S₆ vacancy (3+, spin 1/2), 2.84 eV for Sc on P (+, spin 1/2), 6.48 eV for the P₂S₆ vacancy (2+), 4.89 eV for Sc on S (+) and 7.41 eV for the P₂S₆ vacancy (+, spin 1/2). Where a defect costs more at a greater charge, by these energies it never takes that charge with the Fermi level in the gap. For a lower form of Sc on S (3+) there is only a rough estimate from PBEsol, by which it would pin the Fermi level later. Interstitial Sc (3+) has 6 S at 2.60 Å.", "n-type limit: 1.09 eV, counted from the conduction-band bottom into the gap. With the Fermi level there, the Ag vacancy (−) costs nothing. This is in the growth that favours n-type doping most, with chemical potentials, counted from the elements at 0 K, of −0.01 eV for Ag, −4.79 eV for Sc, −0.06 eV for P and −0.50 eV for S, in equilibrium with solid Ag₂PS₃ from the Materials Project, solid Sc₂S₃ from the Materials Project and solid AgP₂ from the Materials Project.", "In that growth, with the Fermi level at the conduction-band bottom, the formation energies, in the order in which the acceptors would pin it, are −1.09 eV for the Ag vacancy (−), −1.77 eV for Ag on Sc (2−), −3.50 eV for Ag on Sc (4−), −0.56 eV for Ag on Sc (−, spin 1/2), −1.51 eV for the Sc vacancy (3−), −1.08 eV for S on Ag (3−), −1.37 eV for P on Sc (4−), −0.58 eV for the Sc vacancy (2−, spin 1/2), −1.25 eV for S on Sc (5−), −0.82 eV for S on Ag (4−, spin 1/2), −0.19 eV for P on S (−), −0.83 eV for the P vacancy (5−), −0.16 eV for interstitial Ag (3−), −0.22 eV for S on P (5−), 0.05 eV for Sc on Ag (4−), 0.10 eV for the P vacancy (6−, spin 1/2), 0.42 eV for Ag on P (4−), 1.45 eV for S on P (7−), 0.74 eV for Ag on P (3−, spin 1/2), 0.77 eV for S on Sc (3−), 0.85 eV for Ag on S (3−), 0.59 eV for P on Sc (2−), 0.61 eV for interstitial Ag (2−, spin 1/2), 0.72 eV for P on Ag (2−), 0.74 eV for Sc on P (2−), 1.16 eV for the P vacancy (3−), 0.39 eV for S on Ag (−), 1.03 eV for S on Sc (2−, spin 1/2), 0.53 eV for interstitial P (−), 1.68 eV for S on P (3−), 1.14 eV for Ag on P (2−), 1.54 eV for the P vacancy (2−, spin 1/2), 1.69 eV for interstitial S (2−), 0.94 eV for P on Sc (−, spin 1/2), 2.17 eV for Sc on Ag (2−), 1.52 eV for S on Sc (−), 1.63 eV for Sc on Ag (−, spin 1/2), 1.71 eV for the P vacancy (−), 1.84 eV for P on Ag (−, spin 1/2), 1.84 eV for Ag on S (−), 4.09 eV for Sc on S (2−, spin 1/2), 2.11 eV for Sc on P (−, spin 1/2), 2.12 eV for S on P (−), 2.14 eV for interstitial Ag (−), 2.18 eV for Ag on P (−, spin 1/2) and 4.52 eV for Sc on S (−). Where a defect costs more at a greater charge, by these energies it never takes that charge with the Fermi level in the gap. For the P₂S₆ vacancy (2−), the P₂S₆ vacancy (4−), interstitial P (3−), a lower form of interstitial S (2−), Sc on Ag (5−), Sc on P (4−), Sc on S (3−), Ag on S (4−), P on Ag (4−), a lower form of S on Sc (5−), a lower form of S on P (7−) and S on P (6−) there is only a rough estimate from PBEsol, by which each would pin the Fermi level later. Around the Ag vacancy (−), its 6 nearest S (at first 2.78 Å away) move by under 0.05 Å on average.", "HSE06 often falls short in a gap this wide. DD-RSH-CAM, a hybrid whose exact exchange follows the crystal's screening in r²SCAN, puts the band edges 3.6 eV apart, by our DFT code and without spin–orbit coupling. With its edges in place of HSE06's, the same defects would give an n-type limit of 1.43 eV. In our tests on four oxides and nitrides, published n-type limits lay within about 0.2 eV of DD-RSH-CAM's, and three p-type ones between the two hybrids'.", "The Ag vacancy (+), the P vacancy (3+), the P vacancy (2+), the S vacancy (2+), the S vacancy (+), the P₂S₆ vacancy (5+), interstitial Ag (4+), interstitial P (5+), interstitial P (4+), interstitial S (3+), Sc on Ag (4+), Sc on Ag (3+), Sc on S (5+), Sc on S (4+), Ag on Sc (4+), Ag on Sc (3+), Ag on P (4+), Ag on P (3+), Ag on S (3+), Ag on S (2+), P on Sc (4+), P on Sc (3+), P on Ag (4+), P on Ag (3+), P on S (3+), P on S (2+), S on Sc (3+), S on Sc (2+), S on Ag (3+), S on Ag (2+), S on P (3+) and S on P (2+) are left out, since each doesn't hold that charge here, and takes electrons from the valence band or from distant atoms. The Ag vacancy (3−), the Ag vacancy (2−), the P vacancy (4−), the S vacancy (2−), the S vacancy (−), interstitial S (4−), interstitial S (−), interstitial S (3−), Sc on Ag (3−), Sc on P (3−), Ag on Sc (3−), Ag on P (5−), Ag on S (2−), P on Sc (3−), P on S (3−), P on S (2−), S on Sc (4−), S on Ag (2−), S on P (2−) and S on P (4−) are left out, since each doesn't hold that charge here, and gives electrons to the conduction band or to distant atoms. Whether a defect holds a charge was tested only in PBEsol or r²SCAN, so a state that is left out might be held with the Fermi level between r²SCAN's band edge and HSE06's. The p-type limit lies beyond r²SCAN's own band edge, so such a state could pin the Fermi level sooner. A hole or an electron in a wide orbital that is made of a band's own states is taken to move with that band's edge from r²SCAN to HSE06. The formation energies above include that change, which is 0.91 eV for interstitial Ag (3+, spin 1), 0.46 eV for interstitial Ag (2+, spin 1/2), 0.91 eV for interstitial S (2+), 0.46 eV for interstitial S (+, spin 1/2), 0.46 eV for Sc on P (2+, spin 1), 1.82 eV for Sc on P (4+), 0.91 eV for Sc on P (3+, spin 1/2), 0.46 eV for Sc on P (+, spin 1/2), 0.91 eV for Ag on Sc (2+), 0.46 eV for Ag on Sc (+, spin 1/2), 0.46 eV for Ag on P (2+, spin 1), 0.91 eV for P on Sc (2+), 0.70 eV for interstitial Ag (−) and 0.70 eV for Sc on Ag (2−)."]}, "run_times": {"this_property": ["Our DFT code, r²SCAN single point, 2 runs (20 atoms): 9 s (32 k-points) and 14 s (108 k-points) on 4 vCPUs (AMD EPYC).", "Our DFT code, r²SCAN single point with band energies, 3 runs (20 atoms, 32 k-points): from 7 s (bands at 31 k-points) to 9 s (bands at 26 k-points) on 16 vCPUs (AMD EPYC), summing to 24 s.", "Our DFT code, r²SCAN single point with band energies (20 atoms, 75 k-points, bands at 4 k-points): 10 s on 4 vCPUs (AMD EPYC).", "Our DFT code, HSE06 single point with band energies (20 atoms, 32 k-points, bands at 4 k-points): 1.7 min on 16 vCPUs (AMD EPYC).", "Our DFT code, r²SCAN DFPT Γ-point phonons, permittivity and Born charges with their ground state (20 atoms, 48 k-points, further k-points of its own for the field's response): 64 s on 16 vCPUs (AMD EPYC).", "pydefect, finite-size charge corrections, 360 runs: 2 to 4 s each on 4 vCPUs, summing to 15 min.", "Our DFT code, r²SCAN DFPT permittivity and Born charges with their ground state (20 atoms, 48 k-points, further k-points of its own for the field's response): 28 s on 16 vCPUs (AMD EPYC).", "Our DFT code, RPA@r²SCAN dielectric matrix at one q-point with its ground state (20 atoms, 4 k-points, 1,772 empty bands, 150 eV screening cutoff): 67 s on 16 vCPUs (AMD EPYC).", "Our DFT code, DD-RSH-CAM single point (20 atoms, 32 k-points): 73 s on 16 vCPUs (AMD EPYC).", "Our DFT code, DD-RSH-CAM's screened stand-in single point with band energies (20 atoms, 32 k-points, bands at 4 k-points): 2.3 min on 16 vCPUs (AMD EPYC).", "Its runs, timed or not, include those on the perfect crystal, and any on an element, but not those behind its hull of competing phases."]}}